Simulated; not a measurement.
{"formula": "C3H10Mn2N2Se2", "space_group": "Cmc2_1", "property": "piezoelectric response", "method": {"name": "r²SCAN+rVV10, from the Berry phases and stresses of strained cells, the Born charges and the vibrations at Γ, at 0 K, with those charges from Berry phases, and with the electronic permittivity in HSE06, in its magnetic order", "program": "dft", "known_error": "In our tests of r²SCAN on three crystals like wurtzite, d₃₃ was 2 to 20% from the measured one, and a soft crystal's coefficients, or those whose electrons' and atoms' parts largely cancel, can be much further off; none of those tests was on a magnet."}, "notes": ["Perturbation theory here doesn't take r²SCAN with spin, so the electronic permittivity, on which k² and g rest in part, is HSE06's. In our tests HSE06's electronic permittivity was 5% below the measured one in MnO, and 7 to 25% below PBEsol+U's in four oxides. The H nuclei's zero-point motion is left out, and can change the response greatly where a hydrogen bond is short or a group of atoms turns easily.", "The coefficients are the independent ones of one domain, in Voigt's notation, with x along a and y in the plane of a and b. e is for a held strain, and d for a free crystal. Both change sign in the inverted crystal.", "The remaining notes are on the crystal's structure and ground state.", "Without a U, the gap in r²SCAN+rVV10 of a compound with moments on an open d shell can be several times too narrow.", "r²SCAN+rVV10 can choose the wrong magnetic order, or give one to a crystal that really has none."], "caution": "Some of these results are doubtful; see the notes after them.", "structure": {"cell": {"a": 20.244, "b": 6.594, "c": 6.54}, "sites": [["N", "8b", 0.1247, 0.1946, 0], ["H", "4a", 0, 0.0116, 0.0043], ["H", "4a", 0, 0.2136, 0.182], ["H", "8b", 0.0608, 0.4311, 0.93], ["H", "8b", 0.0611, 0.231, 0.7531], ["H", "8b", 0.1293, 0.0405, -0.0137], ["H", "8b", 0.1278, 0.2256, 0.1532], ["Mn", "8b", 0.2101, 0.3426, 0.8643], ["C", "4a", 0, 0.1775, 0.0181], ["C", "8b", 0.0614, 0.2655, 0.9168], ["Se", "8b", 0.184, 0.3026, 0.4881]], "relaxed_in": "r²SCAN+rVV10", "starting_structure": "a measured one from the Crystallography Open Database"}, "values": {"largest_longitudinal_e_C_per_m2": 0.3, "largest_longitudinal_d_pC_per_N": 8.6, "largest_shear_d_pC_per_N": 7.8, "size_of_hydrostatic_d_pC_per_N": 5.4, "largest_longitudinal_g_mV_m_per_N": 174, "largest_thickness_coupling_k2_percent": 4.4, "largest_shear_thickness_coupling_k2_percent": 2.5, "largest_clamped_film_e31f_C_per_m2": 0.14, "largest_harvesting_figure_GPa": 0.4, "e_C_per_m2": {"e15": -0.05, "e24": -0.03, "e31": -0.02, "e32": 0.0, "e33": -0.3}, "d_pC_per_N": null, "elastic_constants_GPa": {"C11": 65.5, "C12": 22.7, "C13": 21.9, "C22": 34.9, "C23": 9.9, "C33": 42.1, "C44": 5.8, "C55": 6.9, "C66": 6.0}}, "ground_state": {"method": "r²SCAN+rVV10", "program": "dft", "energy_above_hull_meV_per_atom": 57, "magnetic_order": "antiferromagnetic"}, "notes_on_the_results": {"notes": ["Strain coefficients, for a free crystal, as calculated but too unsure to count: d₁₅ = −6.7, d₂₄ = −4.6, d₃₁ = 2.3, d₃₂ = 0.9 and d₃₃ = −8.6 pC/N.", "The longitudinal e is largest in size along c, at −0.30 C/m². Of that, +0.22 comes from the electrons with the atoms held, and −0.52 from the atoms' shifts.", "A plate's most nearly longitudinal thickness vibration has a coupling k² of up to 4.4%, with the plate's normal along c. Along it, the static permittivity with the cell held is 5.3, and the stiffness against stretching is 42 GPa. A shear thickness vibration's k² is up to 2.5%, with the normal along (x, y, z) = (0.73, 0.00, 0.69). Its motion is along (x, y, z) = (−0.54, 0.00, 0.84), with an e of 0.12 C/m² in size and a stiffness at zero field of 14.6 GPa. The static permittivity along that normal is 4.5.", "In a film that its substrate holds in the plane, the transverse coefficient e₃₁,f, which is the charge on its faces for a stretch in the plane, is up to 0.14 C/m² in size, with the film's normal along c. With that normal, e₃₁,f is +0.14 C/m² for a stretch along (x, y, z) = (1.00, 0.00, 0.00), against +0.07 for one across that. Of the +0.14, −0.27 comes from the electrons with the atoms held, and +0.41 from the atoms' shifts. The harvesting figure e₃₁,f²/ε is up to 0.40 GPa, with the normal along c, where the film's relative permittivity is 5.5.", "The strain coefficients d are too unsure to count one by one, since together they would change by more than a quarter with C₁₁, C₂₂, … C₆₆ each 1 GPa stiffer and the vibrations stiffer by their likely error. Most of that change comes from the vibrations, the lowest of which is at 29 cm⁻¹. The largest longitudinal d is less sensitive, and is 8.6 pC/N in size, with the field along c. A plate's largest voltage coefficient g is less sensitive, and is 174 mV m/N in size, with the field along c. The largest shear coefficient is less sensitive, and is 7.8 pC/N in size, with the field along (x, y, z) = (0.78, 0.00, 0.63). The hydrostatic coefficient, which is the polarisation that an equal pressure on all sides gives, is less sensitive, and is 5.4 pC/N in size. For a field along the polar axis, in whichever sense gives the larger result, the least of the three principal strain coefficients is −2.3 pC/N.", "The lowest vibration at Γ, at 29 cm⁻¹, is too near zero to tell whether the crystal would distort.", "For comparison, the crystal was relaxed again and calculated wholly in PBEsol, with a U of 3.9 eV on Mn, without dispersion forces. Its volume there is 2.5% larger. Its gap on the k-mesh is then 3.06 eV. That gives a largest longitudinal e of 0.32 C/m² and d of 9.3 pC/N. That relaxation, and any run in PBEsol with phonons or Berry phases, count in this record's times, but not in its values.", "The remaining notes are on the crystal's structure and ground state.", "A non-collinear magnetic order, of which none was calculated, is likely to be lower."]}, "run_times": {"this_property": ["r²SCAN+rVV10 finite-difference Γ-point phonons with their ground state (38 atoms, 36 k-points, spin-polarised): 16 min on 16 vCPUs (AMD EPYC).", "r²SCAN+rVV10 single point with Berry-phase polarisation, 68 runs (38 atoms, spin-polarised): from 16 s (4×4×4 k-mesh) to 2.5 min (5×5×5 k-mesh) on 16 vCPUs, summing to 86 min.", "HSE06 single point (38 atoms, 15 k-points, spin-polarised): 38 s on 16 vCPUs (AMD EPYC).", "HSE06 DFPT permittivity and Born charges with their ground state (38 atoms, 15 k-points, further k-points of its own for the field's response, spin-polarised): 4.1 min on 32 vCPUs (AMD EPYC).", "PBEsol+U single point (38 atoms, 24 k-points, spin-polarised): 35 s on 4 vCPUs (Intel Xeon).", "PBEsol+U single point (38 atoms, 120 k-points, spin-polarised): 33 s on 16 vCPUs (AMD EPYC).", "PBEsol+U relaxation (38 atoms, 24 k-points, spin-polarised, 7 steps): 26 s on 16 vCPUs (AMD EPYC).", "PBEsol+U single point with band energies, 2 runs (38 atoms, 120 k-points, spin-polarised): 41 s (bands at 11 k-points) and 59 s (bands at 55 k-points) on 16 vCPUs (AMD EPYC).", "PBEsol+U DFPT Γ-point phonons, permittivity and Born charges with their ground state (38 atoms, 24 k-points, further k-points of its own for the field's response, spin-polarised): 3.4 min on 16 vCPUs (Intel Xeon).", "PBEsol+U single point with Berry-phase polarisation, 7 runs (38 atoms, 4×4×4 k-mesh, spin-polarised): 12 to 57 s each on 16 vCPUs, summing to 3.7 min.", "Together these used 32 vCPU-hours."]}}